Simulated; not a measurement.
{"title": "Electromigration barriers: the Ir vacancy on IrSi(010)", "crystal": {"formula": "IrSi", "structure": "MnP type", "space group": "Pnma (62)", "r²SCAN conventional cell's edges in Å, and its angles": [5.542, 3.253, 6.27, 90.0, 90.0, 90.0]}, "face": "An ideal cut, bare and relaxed, with no search for a reconstruction or segregation. It has Ir and Si outermost.", "method": "Plane-wave PAW DFT, in a periodic slab of 96 atoms, 8.1 Å thick, with its lowest layers held, about 15 Å of vacuum and a dipole correction, at the perfect crystal's lattice at 0 K, with no spin–orbit coupling or zero-point energy. The learned potential PET-MAD proposed the starting structures, and gives none of the values. Structures and vibrations are r²SCAN's, without spin, with 0.25 eV of Gaussian smearing and k-points about 0.25 Å⁻¹ apart. Energies are single points on an interpolated mesh that is twice as fine, extrapolated from 0.15 eV of smearing to none, each with a search for lower electronic and magnetic states at 0.25 Å⁻¹. PBEsol and RPBE take those structures, scaled to their own volumes of the crystal. The smooth cutoff's middle is 570 eV in r²SCAN and 360 eV in the others. The vibrations of the saddle of hop 2, the saddle of hop 3 and the saddle of hop 7 were run separately, in 35 minutes on an H100, and aren't among its listed runs.", "lab_check": "This method missed its lab check. The main method differed from 11 measured barriers of a metal's own adatom, on faces of Al, Cu, Ir, Rh and W, by 22% on average (9 too high), and gave no value for 1 more. Our limit for passing is 20%. Vacancies, formation energies and compounds' faces are unchecked.", "our_tests": "In r²SCAN, on pure metals, larger slabs moved 47 defects' easiest barriers on average by 5% of their mean size (0.29 eV at most, and 8 by over 10%), their formation energies by 10% (0.22 eV, and 22), and 39 activation energies by 4% (0.28 eV, and 7). Denser k-points moved barriers and activation energies by under 1% on average, and δD's prefactor by up to twofold. Compounds' faces weren't tested so. A search can miss a lower form or route. ", "about": "As this defect travels it carries 1 Ir atom the other way. A migration barrier is the highest saddle of the lowest route found on which the defect advances without end, over the lowest form that has the same atoms, which needn't lie on that route. How much it carries depends on its number too, so the activation energy adds its formation energy, with atoms taken from or given to the bulk. That is an effective energy at 300 °C, with the chemical potentials that the bulk's single defects set at the exact composition. δD is its number per area in equilibrium, with its vibrations' entropy, times its diffusion coefficient and an atom's volume, on a terrace with no steps or thermal expansion. Neither δD nor the activation energy is given where it forms for under 0.15 eV in this slab, since a face with so cheap a defect wouldn't stay as it was cut. Rates are from classical harmonic transition-state theory, with the forms in equilibrium with each other, and are poor for barriers under about 0.15 eV. All methods use r²SCAN's vibrations of all the free atoms, in which any mode under 0.5 THz counts as that, but for a saddle's unstable one. Diffusion is that of a walk on the listed hops. A hop with no prefactor of its own takes that of r²SCAN's limiting one, and a form with no vibrations of its own takes the entropy of r²SCAN's lowest. The walk's count of parallel paths can be threefold off. The temperatures stand for a working chip, an accelerated test and the hottest step in making its wiring, at zero pressure. The current's force isn't calculated here. Lengths are in Å, volumes in Å³, charges in e and moments in μB. Bader charges are rough, and are left out where the program found their basins unstable.", "search": {"about": "The potential tried hops of near atoms of either element into an empty site, and of two in a chain where one alone fell back. The defect had to stay within about 5 Å across, with at most three further misplaced atoms or empty sites, and no deeper than 1.6 Å. That width left out its displaced neighbours. A second search, from another seed, went on from the first. It sought no saddle over 7 eV. r²SCAN screened the likely hops by single points, and refined the lowest routes by climbing-image elastic bands.", "on the potential": {"forms": 190, "elastic bands": 1929}, "in r²SCAN": {"single points": 59, "relaxations": 7, "elastic bands": 13}}, "effective formation energy of its lowest form, eV": {"RPBE": 0.7}, "supercell": [[11.0834, 6.2696, 0.0], [0.0, 12.5393, 0.0], [0.0, 0.0, 23.0]], "top layers of the clean face, in r²SCAN": {"Si": {"mean Bader charge": 1.42}, "Ir": {"mean Bader charge": -1.4}}, "forms, with energies over each method's lowest": [{"form": 1, "energy, eV": {"r²SCAN": 0.0, "PBEsol": 0.0, "RPBE": 0.0}, "in r²SCAN": {"parts": [{"part": "Ir vacancy", "site's depth under the top": 0.1, "neighbours": {"Si": "2 at 2.24, 1 at 2.26, 1 at 2.45", "Ir": "1 at 2.79, 1 at 2.81, 1 at 2.86"}, "neighbours in the perfect cell": {"Si": "2 at 2.31, 2 at 2.38", "Ir": "2 at 2.83, 1 at 2.90"}, "neighbours' mean Bader charges": {"Si": 1.36, "Ir": -1.61}}], "structure": {"elements, in order": "Si16Ir16Si32Ir31", "positions": [[1.0057, 2.7386, 6.5], [3.7766, 12.9355, 6.5], [4.536, 3.531, 8.1267], [1.7651, 5.8735, 8.1267], [1.0057, 9.0083, 6.5], [3.7766, 6.6659, 6.5], [4.536, 9.8006, 8.1267], [1.7651, 12.1431, 8.1267], [6.5474, 9.0083, 6.5], [9.3183, 6.6659, 6.5], [10.0777, 9.8006, 8.1267], [7.3068, 12.1431, 8.1267], [6.5474, 15.2779, 6.5], [9.3183, 12.9355, 6.5], [10.0777, 16.0703, 8.1267], [7.3068, 5.8735, 8.1267], [0.0076, 4.9826, 6.5], [2.7785, 4.4218, 6.5], [11.0758, 7.5567, 8.1267], [2.7632, 1.8478, 8.1267], [0.0076, 11.2523, 6.5], [2.7785, 10.6915, 6.5], [11.0758, 13.8263, 8.1267], [2.7632, 8.1175, 8.1267], [5.5493, 11.2523, 6.5], [8.3202, 10.6915, 6.5], [5.5341, 7.5567, 8.1267], [8.3049, 8.1175, 8.1267], [5.5493, 4.9826, 6.5], [8.3202, 16.9611, 6.5], [5.5341, 13.8263, 8.1267], [8.3049, 14.3871, 8.1267], [0.989, 2.7631, 9.7606], [3.7756, 12.9115, 9.7609], [4.5029, 3.5516, 11.3995], [1.7475, 5.836, 11.3866], [0.9633, 2.6629, 12.9934], [3.7653, 12.9212, 13.0163], [4.4997, 3.3954, 14.5375], [1.7218, 6.0109, 14.5898], [0.9979, 9.0188, 9.7725], [3.7729, 6.6405, 9.7631], [4.5255, 9.8334, 11.3936], [1.7458, 12.1162, 11.3854], [1.0142, 9.029, 13.0045], [3.7406, 6.6481, 12.9805], [4.4732, 9.6438, 14.559], [1.6128, 12.3848, 14.4049], [6.5473, 9.025, 9.7694], [9.3062, 6.6545, 9.7652], [10.0774, 9.8522, 11.4315], [7.2782, 12.1263, 11.3822], [6.5256, 9.0048, 12.9837], [9.4101, 6.7402, 13.0435], [9.8537, 9.7115, 14.6813], [7.2551, 12.2921, 14.5356], [6.5386, 15.2906, 9.7744], [9.3143, 12.9203, 9.7695], [10.0387, 16.0885, 11.3791], [7.3282, 5.8639, 11.4083], [6.5542, 15.3021, 13.0087], [9.3295, 12.8882, 13.0116], [10.0607, 15.9261, 14.5221], [7.277, 6.0299, 14.5455], [11.0736, 11.2469, 9.7417], [2.7608, 4.4248, 9.7394], [11.0675, 7.5293, 11.3353], [2.7538, 1.8642, 11.3225], [11.0436, 11.0882, 13.325], [2.724, 4.4633, 13.1387], [2.6184, 1.8882, 14.3516], [11.0736, 17.511, 9.7651], [2.7647, 10.6969, 9.7442], [11.0667, 13.7782, 11.3681], [2.7554, 8.1416, 11.3232], [11.0626, 17.5523, 13.1042], [2.7416, 10.7259, 13.117], [10.9996, 13.8161, 14.3911], [2.6737, 8.1141, 14.425], [5.5359, 11.2449, 9.7381], [8.3074, 10.7048, 9.7558], [5.5294, 7.5286, 11.3378], [8.3043, 8.1552, 11.3565], [5.505, 11.2035, 13.1761], [8.2656, 10.7217, 13.099], [5.4322, 7.525, 14.3911], [8.2337, 8.1512, 14.4154], [5.5363, 4.9667, 9.7711], [8.3037, 16.9693, 9.7434], [5.5235, 13.7971, 11.3585], [8.2962, 14.4109, 11.3508], [5.5264, 4.9519, 13.1061], [8.3073, 17.0163, 13.1483], [5.446, 13.8263, 14.4085], [8.2319, 14.3872, 14.4052]]}}}, {"form": 2, "energy, eV": {"r²SCAN": 0.35, "PBEsol": 0.39, "RPBE": 0.31}, "in r²SCAN": {"parts": [{"part": "Ir vacancy", "site's depth under the top": 0.1}], "other atoms far off any site, with that distance": [["Si", 0.95], ["Ir", 0.64]]}}, {"form": 3, "energy, eV": {"r²SCAN": 0.52, "PBEsol": 0.58, "RPBE": 0.39}, "in r²SCAN": {"parts": [{"part": "Ir vacancy", "site's depth under the top": 0.1}], "other atoms far off any site, with that distance": [["Ir", 1.62], ["Si", 0.99]]}}, {"form": 4, "energy, eV": {"r²SCAN": 0.54, "PBEsol": 0.52, "RPBE": 0.48}, "in r²SCAN": {"parts": [{"part": "Si vacancy", "site's depth under the top": 0.0}, {"part": "Si on Ir's site", "site's depth under the top": 0.1}], "the parts' distances from each other, from an antisite's lattice site": [2.31]}}, {"form": 5, "energy, eV": {"r²SCAN": 1.38, "PBEsol": 1.4, "RPBE": 1.26}, "in r²SCAN": {"parts": [{"part": "Ir vacancy", "site's depth under the top": 1.4}]}}, {"form": 6, "energy, eV": {"r²SCAN": 2.2, "PBEsol": 2.25, "RPBE": 2.0}, "in r²SCAN": {"parts": [{"part": "Ir vacancy", "site's depth under the top": 1.4}], "other atoms far off any site, with that distance": [["Si", 1.32], ["Ir", 1.18], ["Si", 0.93], ["Si", 0.82]]}}], "hops, with energies likewise": [{"hop": 1, "from form": 2, "to form": 3, "moves": ["Si goes 1.31 Å, from Si's site to off the sites", "Ir goes 1.01 Å, from Ir's site to off the sites"], "saddle, eV": {"r²SCAN": 0.64, "PBEsol": 0.67, "RPBE": 0.52}}, {"hop": 2, "from form": 1, "to form": 4, "moves": ["Si goes 2.53 Å, from Si's site to Ir's site"], "saddle, eV": {"r²SCAN": 0.8, "PBEsol": 0.78}, "r²SCAN Vineyard prefactor from form 1, THz": 55.0, "note": "To within 0.15 Å, its saddle is also that of hop 3, and they share its rate in the diffusion."}, {"hop": 3, "from form": 4, "to form": 2, "moves": ["Si goes 1.66 Å, from Ir's site to off the sites"], "saddle, eV": {"r²SCAN": 0.8, "PBEsol": 0.78}, "r²SCAN Vineyard prefactor from form 1, THz": 55.0, "note": "To within 0.15 Å, its saddle is also that of hop 2, and they share its rate in the diffusion."}, {"hop": 4, "from form": 1, "to form": 3, "moves": ["Si goes 1.26 Å, from Si's site to off the sites", "Ir goes 1.62 Å, from Ir's site to off the sites"], "saddle, eV": {"r²SCAN": 0.84, "PBEsol": 0.81, "RPBE": 0.71}, "r²SCAN Vineyard prefactor from form 1, THz": 19.0}, {"hop": 5, "from form": 1, "to form": 1, "moves": ["Ir goes 2.77 Å, from Ir's site to Ir's site", "Si swings aside and back"], "saddle, eV": {"r²SCAN": 1.13, "PBEsol": 1.25, "RPBE": 0.98}}, {"hop": 6, "from form": 5, "to form": 6, "moves": ["Ir goes 1.49 Å, from Ir's site to off the sites", "Si goes 1.27 Å, from Si's site to off the sites"], "saddle, eV": {"r²SCAN": 2.35, "PBEsol": 2.35, "RPBE": 2.12}}, {"hop": 7, "from form": 5, "to form": 6, "moves": ["Ir goes 1.63 Å, from Ir's site to off the sites", "Si goes 1.38 Å, from Si's site to off the sites", "Si goes 1.03 Å, from Si's site to off the sites"], "saddle, eV": {"r²SCAN": 2.49, "PBEsol": 2.47, "RPBE": 2.29}, "r²SCAN Vineyard prefactor from form 1, THz": 1.3}, {"hop": 8, "from form": 5, "to form": 1, "moves": ["Ir goes 2.78 Å, from Ir's site to Ir's site"], "saddle, eV": {"r²SCAN": 2.53, "PBEsol": 2.51, "RPBE": 2.31}, "r²SCAN Vineyard prefactor from form 1, THz": 13.0}], "directions": {"along [100]": {"the hops in one period of r²SCAN's route, each in some orientation and sense": [4, 1, 3, 2, 4, 1, 3, 2], "limiting hop": {"r²SCAN": 4, "PBEsol": 4, "RPBE": 4}, "migration barrier, eV": {"r²SCAN": 0.84, "PBEsol": 0.81, "RPBE": 0.71, "spread": "0.13 eV, or 17% of their mean size"}, "activation energy, with its formation, eV": {"r²SCAN": 1.58, "PBEsol": 1.49, "RPBE": 1.41, "spread": "0.17 eV, or 12% of their mean size"}, "rates": {"r²SCAN unstable mode, i THz": 1.1, "r²SCAN Vineyard prefactor from form 1, in the fixed cell, THz": 19.0, "log10 of the passages over one such saddle each way, per second, over the number of defects in the lowest form": {"100 °C": {"r²SCAN": 1.9, "PBEsol": 2.3, "RPBE": 3.7, "spread": 1.8}, "300 °C": {"r²SCAN": 5.9, "PBEsol": 6.2, "RPBE": 7.1, "spread": 1.2}, "400 °C": {"r²SCAN": 7.0, "PBEsol": 7.2, "RPBE": 8.0, "spread": 1.0}}}, "log10 of the defect's own diffusion coefficient at 300 °C, in cm²/s": {"r²SCAN": -9.4, "PBEsol": -9.2, "RPBE": -8.3}, "log10 of δD, in cm³/s": {"100 °C": {"r²SCAN": -31.2, "PBEsol": -30.1, "RPBE": -29.0, "spread": 2.2}, "300 °C": {"r²SCAN": -23.8, "PBEsol": -23.2, "RPBE": -22.4, "spread": 1.4}, "400 °C": {"r²SCAN": -21.8, "PBEsol": -21.2, "RPBE": -20.6, "spread": 1.2}}, "limiting saddle, in r²SCAN": {"moving atoms": [{"element": "Si", "off the straight line": 0.11, "neighbours": {"Ir": "1 at 2.46, 1 at 2.48, 1 at 2.56", "Si": "1 at 2.54, 1 at 2.62"}, "Bader charge": 0.69}, {"element": "Ir", "off the straight line": 0.16, "neighbours": {"Si": "1 at 2.28, 1 at 2.31, 1 at 2.40, 1 at 2.46"}, "Bader charge": -1.55}], "structure": {"elements, in order": "Si16Ir16Si32Ir31", "positions": [[1.0057, 2.7386, 6.5], [3.7766, 12.9355, 6.5], [4.536, 3.531, 8.1267], [1.7651, 5.8735, 8.1267], [1.0057, 9.0083, 6.5], [3.7766, 6.6659, 6.5], [4.536, 9.8006, 8.1267], [1.7651, 12.1431, 8.1267], [6.5474, 9.0083, 6.5], [9.3183, 6.6659, 6.5], [10.0777, 9.8006, 8.1267], [7.3068, 12.1431, 8.1267], [6.5474, 15.2779, 6.5], [9.3183, 12.9355, 6.5], [10.0777, 16.0703, 8.1267], [7.3068, 5.8735, 8.1267], [0.0076, 4.9826, 6.5], [2.7785, 4.4218, 6.5], [11.0758, 7.5567, 8.1267], [2.7632, 1.8478, 8.1267], [0.0076, 11.2523, 6.5], [2.7785, 10.6915, 6.5], [11.0758, 13.8263, 8.1267], [2.7632, 8.1175, 8.1267], [5.5493, 11.2523, 6.5], [8.3202, 10.6915, 6.5], [5.5341, 7.5567, 8.1267], [8.3049, 8.1175, 8.1267], [5.5493, 4.9826, 6.5], [8.3202, 16.9611, 6.5], [5.5341, 13.8263, 8.1267], [8.3049, 14.3871, 8.1267], [1.0007, 2.7759, 9.7408], [3.7815, 12.9132, 9.7664], [4.5325, 3.5836, 11.4274], [1.7729, 5.851, 11.3973], [0.9842, 2.767, 12.8653], [3.6907, 12.8707, 13.0227], [4.3548, 3.3255, 14.5671], [1.7312, 6.0738, 14.5786], [0.9982, 9.0152, 9.7819], [3.7785, 6.6404, 9.7618], [4.5282, 9.7847, 11.3984], [1.7431, 12.1357, 11.4166], [1.0372, 9.1138, 13.0334], [3.8284, 6.6597, 13.0403], [4.5435, 9.6705, 14.5024], [0.1084, 13.4348, 14.4747], [6.5367, 9.0278, 9.752], [9.309, 6.6244, 9.7298], [10.0443, 9.8536, 11.4103], [7.2955, 12.1152, 11.3911], [6.6622, 8.9355, 13.0311], [9.2819, 6.698, 12.8641], [9.9263, 10.0192, 14.8038], [7.241, 12.3196, 14.5051], [6.5337, 15.2849, 9.784], [9.3199, 12.9302, 9.7764], [10.0352, 16.0986, 11.3979], [7.267, 5.833, 11.3951], [6.4948, 15.2726, 13.0599], [9.3367, 12.8964, 13.0206], [10.0551, 15.9898, 14.4918], [7.3861, 6.0868, 14.5859], [11.0789, 11.2532, 9.7602], [2.7679, 4.4334, 9.7518], [11.0621, 7.5407, 11.3016], [2.7505, 1.8798, 11.3195], [11.08, 11.181, 13.2044], [2.726, 4.4566, 13.1955], [2.4238, 1.7693, 14.3406], [11.0794, 17.5037, 9.7566], [2.7683, 10.6988, 9.7678], [11.0749, 13.8102, 11.4003], [2.7628, 8.0929, 11.3353], [11.072, 17.5947, 13.0212], [2.8826, 10.6556, 12.9594], [11.0068, 13.8729, 14.3787], [2.7255, 8.1565, 14.4018], [5.5361, 11.2351, 9.7845], [8.3059, 10.7146, 9.7314], [5.5381, 7.5168, 11.3482], [8.2967, 8.1682, 11.2562], [5.5974, 11.2276, 13.0877], [8.3262, 10.6353, 13.1445], [5.5657, 7.5541, 14.4689], [8.8791, 7.963, 14.7231], [5.5368, 4.9726, 9.7374], [8.3027, 16.9508, 9.764], [5.5145, 13.82, 11.36], [8.2922, 14.3834, 11.3712], [5.5107, 4.9166, 13.2288], [8.269, 17.0203, 13.1457], [5.3104, 13.7922, 14.4313], [8.219, 14.3886, 14.3807]]}}}, "across [100]": {"the hops in one period of r²SCAN's route, each in some orientation and sense": [8, 5, 8, 6, 7], "limiting hop": {"r²SCAN": 8, "PBEsol": 8, "RPBE": 8}, "migration barrier, eV": {"r²SCAN": 2.53, "PBEsol": 2.51, "RPBE": 2.31, "spread": "0.22 eV, or 9% of their mean size"}, "activation energy, with its formation, eV": {"r²SCAN": 3.27, "PBEsol": 3.18, "RPBE": 3.01, "spread": "0.26 eV, or 8% of their mean size"}, "rates": {"r²SCAN unstable mode, i THz": 2.2, "r²SCAN Vineyard prefactor from form 1, in the fixed cell, THz": 13.0, "log10 of the passages over one such saddle each way, per second, over the number of defects in the lowest form": {"100 °C": {"r²SCAN": -21.1, "PBEsol": -20.8, "RPBE": -18.1, "spread": 3.0}, "300 °C": {"r²SCAN": -9.2, "PBEsol": -8.9, "RPBE": -7.2, "spread": 2.0}, "400 °C": {"r²SCAN": -5.9, "PBEsol": -5.7, "RPBE": -4.2, "spread": 1.7}}}, "log10 of the defect's own diffusion coefficient at 300 °C, in cm²/s": {"r²SCAN": -24.5, "PBEsol": -24.3, "RPBE": -22.7}, "log10 of δD, in cm³/s": {"100 °C": {"r²SCAN": -54.2, "PBEsol": -53.2, "RPBE": -50.9, "spread": 3.3}, "300 °C": {"r²SCAN": -38.9, "PBEsol": -38.3, "RPBE": -36.7, "spread": 2.2}, "400 °C": {"r²SCAN": -34.7, "PBEsol": -34.1, "RPBE": -32.8, "spread": 1.9}}, "limiting saddle, in r²SCAN": {"moving atoms": [{"element": "Ir", "off the straight line": 0.5, "neighbours": {"Si": "1 at 2.32, 1 at 2.33, 1 at 2.35, 1 at 2.62", "Ir": "1 at 2.71, 1 at 2.85"}, "Bader charge": -1.3}], "structure": {"elements, in order": "Si16Ir16Si32Ir31", "positions": [[1.0057, 2.7386, 6.5], [3.7766, 12.9355, 6.5], [4.536, 3.531, 8.1267], [1.7651, 5.8735, 8.1267], [1.0057, 9.0083, 6.5], [3.7766, 6.6659, 6.5], [4.536, 9.8006, 8.1267], [1.7651, 12.1431, 8.1267], [6.5474, 9.0083, 6.5], [9.3183, 6.6659, 6.5], [10.0777, 9.8006, 8.1267], [7.3068, 12.1431, 8.1267], [6.5474, 15.2779, 6.5], [9.3183, 12.9355, 6.5], [10.0777, 16.0703, 8.1267], [7.3068, 5.8735, 8.1267], [0.0076, 4.9826, 6.5], [2.7785, 4.4218, 6.5], [11.0758, 7.5567, 8.1267], [2.7632, 1.8478, 8.1267], [0.0076, 11.2523, 6.5], [2.7785, 10.6915, 6.5], [11.0758, 13.8263, 8.1267], [2.7632, 8.1175, 8.1267], [5.5493, 11.2523, 6.5], [8.3202, 10.6915, 6.5], [5.5341, 7.5567, 8.1267], [8.3049, 8.1175, 8.1267], [5.5493, 4.9826, 6.5], [8.3202, 16.9611, 6.5], [5.5341, 13.8263, 8.1267], [8.3049, 14.3871, 8.1267], [0.9985, 2.7575, 9.7775], [3.7817, 12.9152, 9.7632], [4.5404, 3.5089, 11.3869], [1.5957, 5.8839, 11.4751], [1.0539, 2.7978, 12.9703], [3.7605, 12.8719, 12.997], [4.5214, 3.3481, 14.5324], [2.1418, 5.8827, 14.84], [1.0393, 9.0908, 9.7026], [3.7578, 6.6345, 9.777], [4.5317, 9.8248, 11.4122], [1.7382, 12.0898, 11.4083], [0.9757, 8.874, 12.9733], [3.8237, 6.6168, 12.9155], [4.4998, 9.6056, 14.5433], [1.7173, 12.2802, 14.5724], [6.5434, 9.0112, 9.7723], [9.3123, 6.6623, 9.7694], [9.9855, 9.9007, 11.4535], [7.332, 12.0922, 11.4233], [6.569, 9.0252, 13.0048], [9.367, 6.5597, 13.0282], [9.9298, 9.6046, 14.6308], [7.2238, 12.2339, 14.6668], [6.5367, 15.288, 9.7619], [9.2922, 12.8862, 9.7223], [10.0781, 16.1247, 11.3972], [7.3159, 5.8165, 11.3979], [6.6136, 15.2046, 13.0183], [9.169, 13.1013, 13.0713], [9.9585, 15.7747, 14.5997], [7.263, 5.9518, 14.5588], [11.0709, 11.2293, 9.7732], [2.7589, 4.436, 9.8488], [11.064, 7.5472, 11.3857], [2.759, 1.8355, 11.3454], [2.7168, 4.4509, 13.064], [11.0347, 7.612, 14.3395], [2.6845, 1.8473, 14.3898], [11.0843, 17.55, 9.7363], [2.7789, 10.7144, 9.7367], [11.043, 13.8521, 11.0794], [2.7684, 8.1663, 11.3207], [11.0586, 17.3234, 13.3422], [2.7293, 10.7, 13.1725], [11.4149, 12.9767, 13.622], [2.7347, 8.0449, 14.3499], [5.5399, 11.2285, 9.7604], [8.2966, 10.6863, 9.7335], [5.5495, 7.5053, 11.3498], [8.3067, 8.133, 11.3818], [5.5589, 11.1883, 13.1613], [8.4119, 10.76, 13.2276], [5.4794, 7.5001, 14.3843], [8.2193, 8.0478, 14.3613], [5.5363, 4.96, 9.7633], [8.3142, 16.9766, 9.7312], [5.5396, 13.7635, 11.3605], [8.3014, 14.4203, 11.2566], [5.5341, 4.8915, 13.107], [8.3003, 16.9142, 13.1373], [5.445, 13.7765, 14.3968], [8.1446, 14.39, 14.6943]]}}}}, "for reference, copper's vacancy on (111), calculated alike": {"migration barrier, eV": {"PBEsol": 0.75, "RPBE": 0.63}, "activation energy, with its formation, eV": {"r²SCAN": 1.61, "PBEsol": 1.68, "RPBE": 1.35}}, "doubts": ["Some of these results are doubtful; see the notes after them."], "notes_on_the_results": {"doubts": ["The potential's search left paths untried or unsettled that might be lower.", "In r²SCAN the Ir adatom on (010) forms for under 0.15 eV, so in equilibrium this face wouldn't stay as it was cut.", "The crystal distorts easily: one vacancy or antisite can shift half of the bulk cell's atoms by about 0.05 Å or more, so its defects' energies and entropies may depend on the cell more than most crystals' do."]}, "run_times": ["r²SCAN relaxation of the crystal, and its stresses in each functional, in the DFT code (8 atoms): 102 s on 16 vCPUs (AMD EPYC).", "r²SCAN relaxation of the clean face in the DFT code (24 atoms): 34 s on 16 vCPUs (AMD EPYC).", "r²SCAN relaxation, 8 runs (95 to 96 atoms): 9 to 24 s each on one H100.", "r²SCAN single point, with a search for lower electronic states, in the DFT code, 16 runs (95 to 96 atoms): 32 to 43 s each on one H100.", "PBEsol single point, with a search for lower electronic states, in the DFT code, 16 runs (95 to 96 atoms): 15 to 30 s each on one H100.", "RPBE single point, with a search for lower electronic states, in the DFT code, 16 runs (95 to 96 atoms): 15 to 25 s each on one H100.", "r²SCAN vibrations in the DFT code (96 atoms): 103 s on one H100.", "search for forms and paths on a learned potential (95 atoms): 10,033 s on 16 vCPUs (AMD EPYC).", "r²SCAN single points on proposed structures in the DFT code, 11 runs (95 atoms): 10 to 31 s each on one H100.", "r²SCAN climbing-image elastic band in the DFT code, 13 runs (95 atoms): 30 to 73 s each on one H100.", "r²SCAN vibrations, for some of the atoms, in the DFT code, 20 runs (95 atoms): 165 to 188 s each on one H100.", "search for forms and paths on a learned potential, 2 runs (95 atoms): 6,255 to 6,735 s each on 32 vCPUs (AMD EPYC)."]}